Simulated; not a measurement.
{"material": "amorphous SiO₂/largely crystalline HfO₂ with an oxide layer of 75% Gd and 25% Ba", "family": "dipole layers between amorphous silica and largely crystalline hafnia", "design": {"dopant": "Ba", "codopant": "Gd", "share": 75}, "added_cations_1e14_per_cm2": {"Ba": 1.81, "Gd": 5.44}, "method": "Learned potentials made this structure. NEP89 quenched the two films, and PET-MAD relaxed them, and then, with every mass set to 25 u, melted the middle of the stack at 5000 K, held it at 3200 K for 4.5 ps, cooled it to 1400 K in 9 ps and then to 100 K, and relaxed it. r²SCAN in VASP at 420 eV (PAW, Γ point, dipole correction) then relaxed it for up to 12 steps, towards 0.12 eV/Å. Atoms tagged 0 stayed where the potentials put them, and those tagged 2 moved as one body. A threshold shift is the vacuum step of a blank, which is the same stack with a layer of HfO₂, less this stack's. The learned potential is poor for open 4f shells, so it melted Y in place of Gd, and only the DFT relaxation tells the two apart. There Gd is trivalent, with its 4f electrons held in the core, so their levels are left out of the gap. Our DFT code has no PAW file of Eu, Gd or Yb with 4f in the core, so VASP calculated these cells. The undoped ones are our DFT code's.", "check_against_measurements": "This method missed its check: for six elements, differences between mean shifts were 0.32 V off, where 0.25 was allowed and predicting no change gives 0.44. That supports a large change's direction, and not its size. The other quantities are unchecked. No measured shift was compared for Ba. Measured with Gd alone, in other stacks: about −0.35 V from a cap of unknown dose, though +0.11 V without the gate's silicon overlayer (Caraveo-Frescas et al., Applied Physics Letters, 2012).", "limits": "There is no silicon channel, gate metal or fixed charge, and the layer was put at the interface by hand. The potentials have no explicit long-range electrostatics. PET-MAD's energies favour large dipoles more than r²SCAN's do, so it probably exaggerates differences between layers. The slab's free faces can set its gap. The melt's height is fixed by an assumed volume for each oxide, which the added thickness mostly repeats.", "note": "This is one small glass. Its step scatters from glass to glass by 0.6 to 1.2 V, depending on the layer, so only the mean of many is a prediction. A state's shares are of its weight inside VASP's PAW spheres, and another division would give other shares.", "zero_of_the_shifts": "The blank only adds HfO₂ to HfO₂, which should shift nothing, yet its vacuum step lies 0.26 ± 0.05 V from that of the stack with no layer, for an unknown cause. So the zero of these shifts is unsure by about that much, and those from the blank were mostly more negative than the measured ones.", "threshold_shift_of_all_cells_V": {"mean": -0.857, "standard_error": 0.074, "cells": 128, "mean_from_the_stack_with_no_layer": -0.592}, "r2SCAN": {"vacuum_step_hafnia_less_silica_eV": -0.453, "slab_gap_eV": 3.947, "highest_filled_state_shares": {"O": 0.95, "Si": 0.0, "Hf": 0.05, "Ba": 0.0, "Gd": 0.0}, "lowest_empty_state_shares": {"O": 0.32, "Si": 0.07, "Hf": 0.23, "Ba": 0.12, "Gd": 0.26}, "threshold_shift_V": -0.912, "largest_force_left_eV_per_angstrom": 0.152, "dopants": {"Ba": {"effective_coordination_number": 5.45, "oxygen_bond_angstrom": 2.74, "share_of_its_oxygens_on_Si": 0.62, "share_of_its_oxygens_on_Hf": 0.38}, "Gd": {"effective_coordination_number": 5.8, "oxygen_bond_angstrom": 2.319, "share_of_its_oxygens_on_Si": 0.35, "share_of_its_oxygens_on_Hf": 0.71}}, "Si_O_Si_bridges": 43, "oxygens_on_one_Si": 11, "O_O_bonds": 0}, "structure_from_the_learned_potentials": {"cell_angstrom": [10.5, 10.5, 30.0], "elements": "O O O O O Si Si O Si Si Si Si O O O O O O Si O O O Si O Si Si O Si Si O O O O O O Si O O O O Si O O O O Si Si Si O O O Si Si Si O O O O O O O Si O O O Si O O Si Si O O Hf O O O Hf Hf O O O O Hf O O Hf O O Hf O Hf O O O Hf O O O O O Hf Hf O O O O O O O Hf O O O O O O O Hf Hf Hf Hf O O O O O Hf O O Hf Hf O O Hf Hf O O Hf Hf O Hf Hf O O O O O O Ba O Gd O O O Gd O Gd Gd Ba O Gd O Gd", "tags": "0001110111010010110000111011001110100011000101001010110000100111100011111221121121211121112222111222211222222112111211222111222222121121121112211111111111111111111", "positions_angstrom": [[0.65, 7.372, 8.905], [7.923, 1.244, 9.134], [8.606, 9.774, 6.12], [1.442, 0.893, 14.931], [3.876, 8.812, 10.48], [7.627, 7.282, 10.18], [7.054, 9.508, 6.563], [6.504, 8.39, 10.504], [8.454, 2.737, 9.436], [2.043, 2.894, 12.209], [3.577, 5.791, 7.495], [2.767, 7.974, 11.353], [9.646, 9.429, 8.428], [1.666, 3.479, 5.568], [9.103, 7.824, 10.485], [0.365, 2.667, 7.667], [7.563, 3.489, 10.627], [2.838, 3.767, 11.085], [6.63, 6.561, 7.298], [2.725, 1.775, 7.19], [2.504, 6.864, 6.896], [7.392, 6.573, 8.743], [2.96, 1.279, 14.626], [9.91, 2.313, 10.103], [4.419, 9.068, 13.652], [6.426, 0.661, 8.871], [5.596, 0.368, 10.217], [6.545, 4.65, 11.272], [10.016, 9.482, 6.86], [9.395, 3.806, 5.796], [5.141, 4.82, 10.449], [7.353, 6.106, 11.311], [3.058, 8.483, 12.924], [0.58, 0.2, 6.677], [5.382, 9.666, 12.484], [1.262, 1.297, 7.68], [8.175, 3.65, 8.109], [7.003, 2.709, 5.869], [3.169, 6.403, 11.322], [3.074, 2.318, 13.359], [0.353, 3.848, 6.52], [1.536, 0.612, 9.108], [5.041, 6.431, 7.587], [1.393, 1.542, 11.566], [3.737, 4.37, 6.75], [2.22, 3.89, 19.124], [5.783, 1.675, 6.179], [3.136, 2.977, 6.185], [5.271, 7.941, 14.444], [4.432, 2.27, 5.452], [1.239, 8.336, 11.04], [7.929, 3.869, 6.522], [3.504, 5.096, 10.424], [0.463, 1.021, 10.339], [6.676, 9.743, 8.136], [6.801, 7.912, 6.394], [5.627, 1.62, 7.813], [6.175, 0.134, 5.737], [0.81, 3.788, 12.751], [0.434, 5.36, 7.137], [0.163, 8.031, 6.443], [10.394, 8.624, 9.794], [10.22, 10.147, 10.722], [6.453, 4.335, 12.842], [5.256, 6.606, 18.527], [0.928, 6.899, 7.35], [2.892, 5.455, 8.927], [7.207, 5.324, 6.412], [5.328, 9.412, 10.886], [0.306, 4.74, 14.014], [9.154, 4.742, 13.899], [9.355, 10.184, 15.96], [9.376, 8.196, 16.592], [1.508, 0.154, 22.536], [10.253, 8.259, 24.546], [6.783, 6.743, 20.827], [6.879, 7.916, 18.919], [3.256, 1.57, 23.019], [6.55, 3.696, 17.556], [10.271, 1.094, 20.846], [6.757, 0.201, 24.49], [1.146, 0.222, 18.041], [10.254, 6.819, 23.022], [6.444, 9.399, 20.153], [1.709, 2.368, 19.131], [6.995, 2.691, 19.288], [5.004, 7.934, 22.732], [1.269, 4.883, 19.884], [2.133, 8.954, 17.919], [3.795, 9.956, 18.839], [5.005, 9.407, 24.121], [8.516, 5.405, 22.536], [3.255, 0.201, 24.492], [8.502, 7.931, 22.734], [1.519, 0.558, 20.133], [3.902, 5.603, 16.089], [8.763, 7.848, 14.706], [6.751, 8.26, 24.548], [5.005, 2.685, 22.729], [6.756, 5.45, 24.491], [5.005, 4.156, 24.119], [1.468, 6.857, 20.266], [0.927, 6.223, 14.115], [10.258, 5.45, 24.496], [3.255, 5.452, 24.494], [3.256, 8.261, 24.546], [8.516, 0.154, 22.536], [1.507, 5.404, 22.537], [10.257, 0.199, 24.494], [8.332, 4.774, 17.156], [3.385, 6.684, 20.907], [8.505, 2.682, 22.734], [6.743, 1.408, 20.885], [10.018, 6.688, 20.858], [3.86, 4.142, 19.373], [1.504, 7.932, 22.735], [9.134, 2.825, 16.393], [5.112, 7.139, 16.394], [3.254, 6.821, 23.021], [6.753, 6.821, 23.022], [1.505, 9.406, 24.121], [7.978, 6.207, 18.613], [6.594, 4.251, 20.501], [3.282, 1.221, 20.931], [5.01, 0.158, 22.535], [10.257, 3.01, 24.543], [8.506, 9.405, 24.121], [6.753, 3.011, 24.545], [1.508, 2.682, 22.732], [1.508, 4.156, 24.121], [8.434, 5.398, 20.394], [3.257, 3.01, 24.545], [3.664, 8.573, 16.592], [5.009, 5.594, 20.328], [6.754, 1.572, 23.02], [5.372, 1.535, 18.618], [1.455, 8.965, 19.95], [8.508, 4.156, 24.12], [4.976, 0.339, 20.265], [8.193, 1.151, 18.64], [8.242, 1.072, 16.68], [10.256, 1.569, 23.019], [5.006, 5.406, 22.535], [3.542, 1.919, 16.039], [6.321, 8.728, 17.154], [3.94, 10.413, 14.503], [6.563, 1.062, 15.734], [0.868, 3.969, 15.33], [8.055, 2.486, 13.383], [1.937, 6.968, 18.345], [4.415, 3.745, 17.063], [2.176, 4.078, 17.487], [8.771, 3.881, 19.07], [9.793, 6.092, 16.747], [1.556, 5.97, 16.299], [8.719, 8.762, 18.533], [4.935, 0.022, 16.859], [7.57, 6.289, 13.938], [0.403, 9.02, 13.664], [6.909, 5.908, 15.975], [8.55, 10.321, 20.315], [0.832, 8.31, 16.37], [1.015, 2.189, 16.787]]}, "structure_after_r2SCAN": {"cell_angstrom": [10.5, 10.5, 30.0], "elements": "O O O O O Si Si O Si Si Si Si O O O O O O Si O O O Si O Si Si O Si Si O O O O O O Si O O O O Si O O O O Si Si Si O O O Si Si Si O O O O O O O Si O O O Si O O Si Si O O Hf O O O Hf Hf O O O O Hf O O Hf O O Hf O Hf O O O Hf O O O O O Hf Hf O O O O O O O Hf O O O O O O O Hf Hf Hf Hf O O O O O Hf O O Hf Hf O O Hf Hf O O Hf Hf O Hf Hf O O O O O O Ba O Gd O O O Gd O Gd Gd Ba O Gd O Gd", "tags": "0001110111010010110000111011001110100011000101001010110000100111100011111221121121211121112222111222211222222112111211222111222222121121121112211111111111111111111", "positions_angstrom": [[0.65, 7.372, 8.905], [7.923, 1.244, 9.134], [8.606, 9.774, 6.12], [1.234, 0.844, 14.712], [3.84, 8.752, 10.422], [7.605, 7.268, 10.189], [7.054, 9.508, 6.563], [6.482, 8.375, 10.527], [8.447, 2.742, 9.441], [1.997, 2.915, 12.146], [3.577, 5.791, 7.495], [2.707, 7.947, 11.306], [9.646, 9.429, 8.428], [1.666, 3.479, 5.568], [9.08, 7.816, 10.478], [0.365, 2.667, 7.667], [7.507, 3.47, 10.6], [2.865, 3.731, 11.035], [6.63, 6.561, 7.298], [2.725, 1.775, 7.19], [2.504, 6.864, 6.896], [7.392, 6.573, 8.743], [2.768, 1.249, 14.525], [9.908, 2.321, 10.071], [4.275, 9.06, 13.596], [6.426, 0.661, 8.871], [5.568, 0.342, 10.196], [6.48, 4.632, 11.21], [10.016, 9.482, 6.86], [9.395, 3.806, 5.796], [5.12, 4.856, 10.339], [7.313, 6.069, 11.286], [2.933, 8.478, 12.86], [0.58, 0.2, 6.677], [5.266, 9.652, 12.449], [1.262, 1.297, 7.68], [8.175, 3.65, 8.109], [7.003, 2.709, 5.869], [3.115, 6.375, 11.324], [2.994, 2.346, 13.33], [0.353, 3.848, 6.52], [1.536, 0.612, 9.108], [5.041, 6.431, 7.587], [1.383, 1.538, 11.535], [3.737, 4.37, 6.75], [1.835, 3.823, 19.017], [5.783, 1.675, 6.179], [3.136, 2.977, 6.185], [5.075, 7.91, 14.392], [4.432, 2.27, 5.452], [1.19, 8.342, 10.99], [7.929, 3.869, 6.522], [3.487, 5.088, 10.409], [0.443, 1.023, 10.329], [6.676, 9.743, 8.136], [6.801, 7.912, 6.394], [5.627, 1.62, 7.813], [6.175, 0.134, 5.737], [0.764, 3.854, 12.574], [0.434, 5.36, 7.137], [0.163, 8.031, 6.443], [10.375, 8.62, 9.796], [10.183, 10.156, 10.708], [6.228, 4.304, 12.752], [4.908, 6.485, 18.392], [0.928, 6.899, 7.35], [2.892, 5.455, 8.927], [7.207, 5.324, 6.412], [5.273, 9.382, 10.854], [0.082, 4.697, 13.821], [8.942, 4.644, 13.673], [9.09, 10.168, 15.897], [9.08, 8.156, 16.489], [1.096, 0.071, 22.401], [9.84, 8.176, 24.411], [6.382, 6.665, 20.707], [6.508, 7.813, 18.808], [2.843, 1.487, 22.884], [6.291, 3.542, 17.41], [9.891, 1.035, 20.722], [6.345, 0.118, 24.355], [0.84, 0.144, 17.913], [9.841, 6.736, 22.887], [6.048, 9.316, 19.996], [1.319, 2.305, 19.032], [6.636, 2.604, 19.194], [4.592, 7.85, 22.597], [0.882, 4.839, 19.749], [1.815, 8.878, 17.828], [3.464, 9.845, 18.742], [4.593, 9.324, 23.986], [8.104, 5.322, 22.401], [2.843, 0.118, 24.357], [8.089, 7.848, 22.599], [1.136, 0.498, 20.014], [3.586, 5.525, 15.956], [8.514, 7.869, 14.602], [6.339, 8.177, 24.414], [4.592, 2.602, 22.594], [6.344, 5.367, 24.356], [4.593, 4.073, 23.984], [1.068, 6.798, 20.154], [0.628, 6.215, 13.968], [9.846, 5.367, 24.361], [2.843, 5.369, 24.359], [2.844, 8.178, 24.411], [8.104, 0.07, 22.401], [1.095, 5.321, 22.402], [9.845, 0.116, 24.359], [8.004, 4.718, 17.102], [2.982, 6.612, 20.783], [8.093, 2.599, 22.599], [6.353, 1.318, 20.769], [9.614, 6.612, 20.735], [3.47, 4.077, 19.3], [1.092, 7.849, 22.6], [8.845, 2.787, 16.289], [4.777, 7.056, 16.283], [2.841, 6.738, 22.886], [6.34, 6.738, 22.887], [1.093, 9.323, 23.986], [7.615, 6.112, 18.523], [6.183, 4.185, 20.342], [2.891, 1.124, 20.805], [4.598, 0.075, 22.4], [9.845, 2.926, 24.408], [8.093, 9.322, 23.986], [6.341, 2.928, 24.41], [1.096, 2.599, 22.597], [1.095, 4.072, 23.986], [8.039, 5.31, 20.301], [2.845, 2.927, 24.41], [3.329, 8.464, 16.467], [4.609, 5.524, 20.229], [6.342, 1.489, 22.885], [4.982, 1.496, 18.537], [1.058, 8.905, 19.827], [8.096, 4.073, 23.985], [4.599, 0.259, 20.164], [7.818, 1.062, 18.538], [7.966, 1.043, 16.603], [9.844, 1.486, 22.884], [4.594, 5.323, 22.4], [3.253, 1.845, 15.983], [5.983, 8.613, 17.049], [3.774, 10.402, 14.425], [6.314, 1.007, 15.622], [0.603, 3.917, 15.149], [7.621, 2.401, 13.469], [1.579, 6.912, 18.252], [4.112, 3.685, 16.998], [1.824, 4.006, 17.378], [8.406, 3.792, 19.013], [9.428, 6.045, 16.61], [1.254, 5.92, 16.172], [8.347, 8.643, 18.399], [4.642, -0.051, 16.782], [7.367, 6.233, 13.878], [0.239, 8.958, 13.603], [6.606, 5.802, 15.886], [8.202, 10.193, 20.203], [0.522, 8.258, 16.271], [0.705, 2.118, 16.622]]}, "run_times": ["melt and quench of 2 cells with the learned potential PET-MAD, 64 runs (163 atoms): 2,073 to 5,103 s each on 4 vCPUs (AMD EPYC, Intel Xeon).", "r²SCAN relaxation in VASP, 128 runs (163 atoms): 1,079 to 4,768 s each on 16 vCPUs (AMD EPYC, Intel Xeon).", "HSE06 single point in VASP, 4 runs (163 atoms): 1,829 to 2,457 s each on 16 vCPUs (AMD EPYC, Intel Xeon)."]}